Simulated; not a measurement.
{"formula": "Ti3CrCo2", "space_group": "Cmmm", "property": "plasma frequency and Fermi velocity", "method": {"name": "r²SCAN", "program": "The DFT code and BoltzTraP2 26.3.1", "known_error": "In our tests on 28 metals, its plasma frequencies missed the measured ones by 13% in the median and were mostly too high, most of all in the magnets Fe and FeSn, at 1.7 and 2.6 times the measured."}, "notes": ["BoltzTraP2 interpolated the bands from 994 irreducible k-points. The sums over the Fermi surface are at 300 K, without spin–orbit coupling. The plasma frequency is Drude's, unscreened. All electrons are taken to have one mean free path λ, which isn't calculated. Correlations that make electrons heavier are left out.", "These are the figures of the magnetic order that is given, and can change much with that order.", "The remaining notes are on the crystal's structure and ground state.", "r²SCAN puts the magnetic metals Cr, Fe and Co too low in energy beside many of their compounds, so one that has been made can seem unstable, most of all where that element is among its competing phases.", "r²SCAN can give a metal moments that are too large, or that the real one lacks, and can choose the wrong order."], "structure": {"cell": {"a": 4.271, "b": 12.812, "c": 2.973}, "sites": [["Ti", "2a", 0, 0, 0], ["Ti", "4i", 0, 0.3323, 0], ["Cr", "2c", 0.5, 0, 0.5], ["Co", "4j", 0, 0.1662, 0.5]], "relaxed_in": "r²SCAN", "starting_structure": "a calculated one from the Alexandria database"}, "values": {"plasma_frequency_eV": 4.21, "rms_fermi_velocity_1e5_m_per_s": 3.47, "resistivity_times_mean_free_path_1e-16_ohm_m2": 10.4, "lowest_plasma_frequency_eV": 3.85, "highest_plasma_frequency_eV": 4.4, "resistivity_times_mean_free_path_along_best_axis_1e-16_ohm_m2": 9.48, "resistivity_times_mean_free_path_along_worst_axis_1e-16_ohm_m2": 12.5, "spin_polarisation_of_current_percent": 24}, "ground_state": {"method": "r²SCAN", "program": "dft", "energy_above_hull_meV_per_atom": 52, "magnetic_order": "ferromagnetic"}, "notes_on_the_results": {"notes": ["The plasma frequency is 4.40 eV along a, 4.36 along c and 3.85 along b, with a root mean square of 4.21.", "The resistivity times λ is 9.48 × 10⁻¹⁶ Ω m² along a, 9.81 along c and 12.5 along b, with a harmonic mean of 10.4.", "The mean plasma frequency is 3.32 eV for the majority spin and 2.59 eV for the minority spin, which add in squares. In these sums the two spins have 0.33 and 0.43 states per eV and atom, with root-mean-square velocities of 4.17 and 2.83 × 10⁵ m/s. With one relaxation time, the current's spin polarisation is 24%, in favour of the majority spin."]}, "run_times": {"this_property": ["r²SCAN single point with band energies, 6 runs (6 atoms, 1,056 k-points, spin-polarised): from 16 s to 25 s (both of those: bands at 497 k-points) on 16 vCPUs (AMD EPYC), summing to 2.0 min.", "BoltzTraP2, band interpolation and Boltzmann transport, 3 runs (6 atoms, 11 bands): from 6 s (156 irreducible k-points) to 11 s (994 irreducible k-points) on 4 vCPUs (AMD EPYC), summing to 23 s.", "Together these used 34 vCPU-minutes."]}}